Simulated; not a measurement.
{"formula": "NaSrPO4", "space_group": "Pnma", "property": "relaxed structure and formation energy", "method": {"name": "r²SCAN", "program": "dft", "known_error": "On oxides and halides in our tests, it missed measured formation enthalpies by 0.07 eV per atom and volumes by 1% on average. Its competing phases and elements may have used any of our builds. Put on one zero, their energies agreed within 0.13 meV per atom in nine of ten, but about one magnetic run in fifty ended in another state."}, "notes": ["A learned potential took the relaxation's first steps, and DFT finished it. No distortion of lower symmetry was looked for, except any that an order of spins or orbitals brings, so the crystal may be unstable against one.", "The hull is built from a list of measured and predicted phases of these elements, in the same method. Most of those were relaxed by a learned potential and then loosely by DFT, which in a few left the potential's cell as it was.", "A label such as O1 counts that element's sites, in the structure's order.", "The formation energy is relative to bcc Na, fcc Sr (ferromagnetic in r²SCAN, unlike the real metal; the moments lower that metal by about 8 meV per Sr atom), black P (measured enthalpies usually start from red P or else from white P, which lies higher) and O₂ molecules.", "The relaxed crystal is itself among the listed phases, one from the Materials Project.", "The gap in r²SCAN is typically 20 to 30% too narrow, by our tests."], "caution": "Some of these results are doubtful; see the notes after them.", "structure": {"cell": {"a": 7.041, "b": 5.425, "c": 9.723}, "sites": [["Na", "4c", 0.1675, 0.25, 0.0565], ["Sr", "4c", 0.4967, 0.25, 0.8009], ["P", "4c", 0.2263, 0.25, 0.4204], ["O", "4c", 0.0076, 0.25, 0.4258], ["O", "4c", 0.3094, 0.25, 0.5684], ["O", "8d", 0.2032, 0.5166, 0.8464]], "relaxed_in": "r²SCAN", "before_relaxation": {"source": "a calculated one from the Materials Project", "space_group": "Pnma", "cell": {"a": 7.117, "b": 5.508, "c": 9.774}, "sites": [["Na", "4c", 0.1746, 0.25, 0.0711], ["Sr", "4c", 0.4909, 0.25, 0.8015], ["P", "4c", 0.2304, 0.25, 0.4209], ["O", "4c", 0.0116, 0.25, 0.4224], ["O", "4c", 0.3051, 0.25, 0.5717], ["O", "8d", 0.1965, 0.5184, 0.8476]]}}, "values": {"formation_energy_eV_per_atom": -2.858, "energy_above_hull_meV_per_atom": 6, "cohesive_energy_eV_per_atom": 5.38, "band_gap_eV": 5.38, "gap_is_direct": true, "least_direct_gap_eV": 5.38, "density_g_per_cm3": 3.68, "volume_Å3_per_atom": 13.27, "magnetic_order": "none", "dimensions_of_bonding": 3, "is_polar": false, "nearest_neighbours_Å": {"P–O": 1.54, "Na–O": 2.4, "Sr–O": 2.5}, "neighbours": {"Na": "8 O at 2.40 to 3.05 Å [2 more O at 3.22 Å]", "Sr": "9 O at 2.50 to 2.97 Å", "P": "4 O (3 at 1.54 and 1 at 1.55 Å)", "O1": "1 P at 1.54 Å, 1 Na at 2.40 Å and 3 Sr (1 at 2.66 and 2 at 2.97 Å)", "O2": "1 P at 1.55 Å, 2 Sr at 2.54 and 2.62 Å and 3 Na (2 at 2.72 and 1 at 2.80 Å)", "O3": "1 P at 1.54 Å, 2 Sr at 2.50 and 2.56 Å and 2 Na at 2.52 and 3.05 Å"}, "shortest_distances_of_other_pairs_Å": {"Na–P": 3.11, "Sr–P": 3.16, "Na–Sr": 3.4, "Sr–Sr": 3.66, "Na–Na": 3.76}, "lowest_mixture_of_other_formulas": [{"formula": "Sr3(PO4)2", "space_group": "R-3m", "share_of_atoms": 0.619, "formation_energy_eV_per_atom": -3.162, "structure_is_from": "the Materials Project"}, {"formula": "Na3PO4", "space_group": "P-42_1c", "share_of_atoms": 0.381, "formation_energy_eV_per_atom": -2.371, "structure_is_from": "the Materials Project"}], "energy_above_that_mixture_meV_per_atom": 2}, "notes_on_the_results": {"notes": ["Through its 8 O, Na shares faces with 2 Na, 2 Sr and 1 P, edges with 4 Sr and 2 P, and corners with 2 Na, 3 Sr and 1 P. Through its 9 O, Sr shares faces with 2 Na and 2 Sr, edges with 4 Na, 2 Sr and 3 P, and corners with 3 Na, 2 Sr and 3 P. Through its 4 O, P shares a face with 1 Na, edges with 2 Na and 3 Sr, and corners with 1 Na and 3 Sr.", "The crystal lies 6 meV per atom above another structure of this formula, one built by analogy with a form of NaSrVO₄, in space group P2_1/c. That structure has a formation energy of −2.864 eV per atom and 13.1 Å³ per atom, and is listed with 28 atoms in its primitive cell. On its own mesh of k-points, that structure's gap is 5.6 eV in r²SCAN.", "No moments survive from a start with parallel spins.", "The band gap is direct, at Γ."]}, "run_times": {"relaxation_and_ground_state": ["The learned potential PET-MAD, first guess at the structure, which DFT may not use (28 atoms): 26 s on 4 vCPUs (AMD EPYC).", "r²SCAN single point (28 atoms, 36 k-points, spin-polarised): 50 s on 4 vCPUs (Intel Xeon).", "r²SCAN single point (28 atoms, 108 k-points): 19 s on 16 vCPUs (Intel Xeon).", "r²SCAN relaxation (28 atoms, 36 k-points, 5 steps): 17 s on 16 vCPUs (Intel Xeon).", "r²SCAN single point with band energies, 2 runs (28 atoms, 36 k-points): 11 s (bands at 18 k-points) and 15 s (bands at 54 k-points) on 16 vCPUs.", "Together these used 22 vCPU-minutes."]}}